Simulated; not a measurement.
{"formula": "HfZr2Pd5", "space_group": "Pbam", "property": "optical response and colour of a metal", "method": {"name": "r²SCAN", "program": "dft", "known_error": "In our tests on 21 metals, its reflectance near 633 nm missed the measured one by 4 percentage points in the median, but by 19 to 28 in copper, TiN and AuAl₂, and in an earlier test by 38 in VN."}, "notes": ["The spectrum is that of independent particles, without local fields or spin–orbit coupling. The free electrons' damping isn't calculated, but taken as 0.1 eV. The transitions between bands are smeared by 0.1 eV, and their lifetimes, which would smooth peaks and dips, are left out.", "A reflectance is a flat surface's at normal incidence, and the colour is that of its mirror reflection in daylight. They and ε are means over polarisations. The film is free-standing and has that mean ε, and the sunlight is AM1.5G. The sphere is far smaller than the wavelength, and a value for a range is a mean over photon energy. The dip is the lowest clear local minimum from 390 to 750 nm, and its place is only rough.", "The lowest plasmon is taken as the first energy at which ε₁ rises through zero with an ε₂ under 2, or under 5 if that zero is sharp. The strongest peak of energy loss can lie far higher. Over 8 eV ε₁ often grazes zero, so the plasmon can be many eV wide, and another zero could have counted. Its energy hasn't been tested against measurement."], "values": {"unscreened_plasma_energy_of_free_electrons_eV": 3.09, "least_unscreened_plasma_energy_over_polarisations_eV": 2.8, "polarisation_of_plasmon_and_onset": "along b", "lowest_plasmon_eV": 11.49, "interband_onset_eV": null, "reflectance_percent": {"450 nm": 43, "550 nm": 46, "633 nm": 50, "650 nm": 52}, "permittivity_at_633_nm": {"ε1": -0.2, "ε2": 15}, "dip_in_reflectance": {"wavelength_nm": 420, "reflectance_percent": 42}, "interband_ε2": {"0.5 eV": 77, "0.75 eV": 54, "1 eV": 34, "1.25 eV": 26, "1.5 eV": 23, "2 eV": 15, "3 eV": 13, "5 eV": 12}, "plasmonic_quality_−ε1/ε2_at_633_nm": 0.01, "colour_CIELAB": {"L*": 74, "a*": 1, "b*": 4, "C*": 4}, "sunlight_absorbed_by_an_opaque_piece_percent": 45, "daylight_through_a_10_nm_film_percent": 31, "width_of_hyperbolic_range_eV": 0.0, "absorption_of_a_small_sphere_in_water_um2_per_um3": {"400 to 700 nm": 16, "700 to 1350 nm": 5.7}, "mean_interband_ε2_from_800_to_2500_nm": 39}, "structure": {"cell": {"a": 5.66, "b": 10.44, "c": 4.725}, "sites": [["Hf", "2a", 0, 0, 0], ["Zr", "4h", 0.1532, 0.35, 0.5], ["Pd", "2c", 0, 0.5, 0], ["Pd", "4g", 0.1965, 0.7432, 0], ["Pd", "4h", 0.1748, 0.0923, 0.5]], "relaxed_in": "r²SCAN", "starting_structure": "a calculated one from the Alexandria database"}, "ground_state": {"method": "r²SCAN", "program": "dft", "energy_above_hull_meV_per_atom": 76, "magnetic_order": "none"}, "notes_on_the_results": {"notes": ["The free electrons' plasma energy is 3.09 eV (3.2 along a, 3.2 along b and 2.8 along c). The plasmon is given for light polarised along b, where the crystal conducts best. That polarisation's ε₁ first rises through zero at 2.12 eV, but with an ε₂ of 13 that is too damped to count as a plasmon. The lowest zero that is sharp, or has little loss, is the plasmon at 11.49 eV.", "For light polarised along b, the ε₂ of the transitions between bands is already over 1 at 0.3 eV, the lowest energy that is looked at, so no onset is given. A clear window, in which it stays under 1 just above the plasmon, is looked for only where the plasmon lies under 5 eV.", "At 633 nm, by axis, ε is 2.2 + 19i along a, −3.0 + 13i along b and 0.26 + 13i along c. Depending on the polarisation, it reflects 51% along a, 52% along b and 46% along c, a contrast of 6 points.", "The absorption of a small sphere of it in water has no strong, clear peak between 0.5 and 5 eV, but rises to 44 μm² per μm³ by 5 eV. The sphere's plasmon needs ε₁ near −3.5 and a small ε₂.", "From 1.12 eV to 2.12 eV, ε₁ is negative for one polarisation and positive for another, and that is the widest of several such stretches. But to count as hyperbolic it has to be larger in size than ε₂ in both, and no such range is 0.05 eV wide. Within that stretch it comes nearest at 2.02 eV, where ε is 2.3 + 19i along a, −1.7 + 13i along b and 1.7 + 12i along c."]}, "run_times": {"this_property": ["r²SCAN single point with independent-particle optics (16 atoms, 210 k-points, 105-point k-mesh for the optics, 305 bands, k·p interpolation between the k-points): 21 min on 4 vCPUs (Intel Xeon)."]}}